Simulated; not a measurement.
{"material": "A free film of monoclinic (P2₁/c) HfO2 with (111) faces, 3 layers of cations thick, at its crystal's own lattice, bare", "series": ["A free film of monoclinic (P2₁/c) HfO2 with (111) faces, at its crystal's own lattice, bare. What changes is the thickness.", "A free film of HfO2 with faces that come from the fluorite cube's {111}, 3 layers of cations thick, at its crystal's own lattice, bare. What changes is the phase and its face.", "A free film of a compound in the phase monoclinic (P2₁/c) with (111) faces, 3 layers of cations thick, at its crystal's own lattice, bare. What changes is the compound.", "A free film of monoclinic (P2₁/c) HfO2 with (111) faces, 3 layers of cations thick, bare. What changes is the strain.", "A free film of monoclinic (P2₁/c) HfO2 with (111) faces, 3 layers of cations thick, at its crystal's own lattice, with both faces ended alike. What changes is the ending."], "method": "Plane-wave PAW DFT in VASP 6.6.1, with static nuclei and a 600 eV cutoff, on a neutral periodic film of Hf12O24 with 14 Å of vacuum and a dipole correction. It was cut from the crystal's r²SCAN+rVV10 structure (indexed on a cell of 5.087, 5.183 and 5.249 Å at 90.0°, 99.3° and 90.0°), with a face of 7.262 × 7.377 Å at 114.9°. Energies are on a 1×2 k-mesh that is shifted off Γ. Levels are on a 2×2 one with Γ, which can miss a band's edge, and so are HSE06's energies, as differences from r²SCAN+rVV10's. One-shot HSE06 is HSE06's energy and levels on r²SCAN+rVV10's orbitals, without self-consistency. There is no vibrational energy, substrate or electrode. The learned potential PET-MAD, with an electrostatic term of ours, relaxed 272 arrangements of a face on 1 cut between the layers of cations, with the inside held, and then 10 whole films. It also relaxed 3 starts made from the forms that like films take at another thickness or strain, in a smaller cell or in a like compound. With steps from PET-MAD, r²SCAN+rVV10 relaxed 1 structure. No larger cell was searched, and no other phase unless this film or a like one fell into it. Every atom was free, with no symmetry. The other functionals' values are single points on that structure and on its crystal's. By our own marks, a film keeps its phase if at most a twentieth of its middle layers' bonds break, as few are new, and as vectors they lie within 0.42 Å of the crystal's on average. A bond that moves by over 1.2 Å counts as broken.", "known_errors": ["r²SCAN+rVV10's bare surface energies, as means over Wulff shapes, against 17 measured on oxides, nearly all by calorimetry on powders: 28% off on average (our mark is 25%), and 7 are too large in size; the changes between them are 79% off (mark 50%), and 37 of 49 go the right way. This missed our marks. The measurements disagree too: monoclinic ZrO2 has 3.45 J/m² by its heat of solution (Radha et al., 2009), and 1.93 by that of adsorbing water (Drazin and Castro, 2015).", "r²SCAN+rVV10's shifts of the outer atoms, against 18 from diffraction on TiO2, Al2O3, MgO and ZnO: 64% off on average (our mark is 40%), and 12 are too large in size; 16 of 18 have the right sign. This missed our marks.", "The crystals' ionisation energies in HSE06, one-shot or self-consistent, against 9 from photoemission on oxides and GaN: 7% off on average (our mark is 10%), and 3 are too large in size; the changes between them are 71% off (mark 50%), and 24 of 27 go the right way. This missed our marks.", "A search with twice the effort, from another seed, found a lower form, by over 0.02 J/m², in 0 of 40 bare films that keep their phase. The largest gain was 0.00 J/m², or 0% of their mean surface energy.", "The records give the forms so found, but a film with no such start may have missed as much.", "In PBEsol, Quantum ESPRESSO's energies for each area differ from VASP's by 1.1% on average, in 82 of our bare films.", "On average over the 348 of our bare HfO2 films that had both, one-shot HSE06 differs from self-consistent HSE06 by 0.3% in the energy for each area, +0.05 eV (+0.6%) in the ionisation energy and +0.13 eV (+2.5%) in the gap.", "Another code, our DFT code, with its own PAW files, puts the polar, antipolar and tetragonal crystals' r²SCAN+rVV10 energies over the monoclinic's within 2.1 meV per cation of VASP's, and within 3.5%."], "thickness_at_the_crystal's_density_nm": 0.84, "r²SCAN+rVV10_phase": "Of the 56 bonds that its middle has as cut, it has broken 0, and it has made 0 new. As vectors they lie 0.17 Å from the crystal's. The coordination there is 6.7. So it keeps its phase.", "energies": {"about": "The film's energy over that of its crystal, for the area of its two faces, so it's their mean.", "surface_energy_J_per_m2": {"r²SCAN+rVV10": 1.705, "r²SCAN": 1.468, "PBEsol": 1.383, "LDA": 1.626, "one-shot HSE06": 1.334, "HSE06": 1.33, "spread_as_percent_of_the_main_value": 22}, "the_compound's_usual_phase": "monoclinic (P2₁/c)", "the_film's_energy_over_that_phase's_crystal_meV_per_cation": {"r²SCAN+rVV10": 861.9, "r²SCAN": 742.3, "PBEsol": 699.3, "LDA": 822.1, "one-shot HSE06": 674.3, "HSE06": 672.4}}, "r²SCAN+rVV10_stress": {"about": "The film's stress beyond its crystal's, as the mean of its two faces. It's positive where a face would shrink, and x is along the cell's first axis.", "surface_stress_N_per_m": {"xx": 4.86, "yy": 2.2, "xy": -1.36}}, "levels_eV": {"the_top's_vacuum_over_the_bottom's": {"r²SCAN+rVV10": 0.0, "r²SCAN": 0.0, "PBEsol": 0.0, "LDA": 0.0, "HSE06": 0.0}, "about_the_edges": "Against the vacuum beside each face. The film's own edges are its last filled and first empty levels, wherever in the film they lie. The crystal's edges are those of the bulk, placed by the mean potential at the middle layers' cations, so they leave out surface states and confinement.", "the_film's_own_edges": {"r²SCAN+rVV10": {"top": {"ionisation_energy": 7.12, "electron_affinity": 2.57}, "bottom": {"ionisation_energy": 7.12, "electron_affinity": 2.57}, "gap": 4.55}, "one-shot HSE06": {"top": {"ionisation_energy": 7.87, "electron_affinity": 2.11}, "bottom": {"ionisation_energy": 7.87, "electron_affinity": 2.11}, "gap": 5.76}, "HSE06": {"top": {"ionisation_energy": 7.81, "electron_affinity": 2.18}, "bottom": {"ionisation_energy": 7.81, "electron_affinity": 2.18}, "gap": 5.64}}, "the_crystal's_edges": {"r²SCAN+rVV10": {"top": {"ionisation_energy": 7.37, "electron_affinity": 2.82}, "bottom": {"ionisation_energy": 7.37, "electron_affinity": 2.82}, "gap": 4.56}, "one-shot HSE06": {"top": {"ionisation_energy": 8.11, "electron_affinity": 2.35}, "bottom": {"ionisation_energy": 8.11, "electron_affinity": 2.35}, "gap": 5.75}, "HSE06": {"top": {"ionisation_energy": 8.07, "electron_affinity": 2.42}, "bottom": {"ionisation_energy": 8.07, "electron_affinity": 2.42}, "gap": 5.65}}}, "r²SCAN+rVV10_structure": {"about": "Coordinations are Hoppe's effective ones, with their weighted bond lengths. An anion's charge is Bader's, with its hydrogens'. A face's anions are those down to 1.2 Å under its outer layer of cations.", "space_group_within_0.05_A": "P-1", "its_cut_leaves_two_like_faces": true, "the_crystal": {"coordination": 6.8, "bond_A": 2.125, "bader_charge_e": 2.65, "anions": ["4 O on 3 cations at 2.08 Å, -1.30 e", "4 O on 4 cations at 2.19 Å, -1.35 e"]}, "layers_of_cations_from_the_top": {"coordination": [5.5, 6.7, 5.5], "bond_A": [2.099, 2.119, 2.099], "bader_charge_e": [2.62, 2.65, 2.62]}, "spacings_between_them_A": [2.802, 2.802], "their_changes_from_the_crystal's_percent": [-0.3, -0.3], "each_face's_anions_and_any_foreign_ones_inside": {"top": ["2 O on 2 cations at 1.99 Å, -1.26 e", "4 O on 3 cations at 2.14 Å, -1.33 e", "2 O on 4 cations at 2.20 Å, -1.34 e"], "bottom": ["2 O on 2 cations at 1.99 Å, -1.26 e", "4 O on 3 cations at 2.14 Å, -1.33 e", "2 O on 4 cations at 2.20 Å, -1.34 e"]}, "cell_A": [[7.262, 0.0, 0.0], [-3.105, 6.691, 0.0], [0.0, 0.0, 21.8]], "fractional_positions": {"O": "0.0585 0.5605 0.6788; 0.7043 0.6627 0.6672; 0.2557 0.2841 0.6635; 0.6821 0.1617 0.6550; 0.9091 0.9882 0.6063; 0.3089 0.8606 0.6052; 0.8445 0.4787 0.5808; 0.4793 0.5809 0.5764; 0.4387 0.2315 0.5507; 0.0767 0.3247 0.5419; 0.6220 0.9536 0.5331; 0.0292 0.8132 0.5240; 0.2589 0.6521 0.4760; 0.6662 0.5117 0.4669; 0.2115 0.1406 0.4581; 0.8494 0.2338 0.4493; 0.8089 0.8844 0.4236; 0.4437 0.9866 0.4192; 0.9793 0.6047 0.3948; 0.3791 0.4772 0.3937; 0.6061 0.3036 0.3450; 0.0325 0.1812 0.3365; 0.5839 0.8027 0.3328; 0.2296 0.9049 0.3212", "Hf": "0.9978 0.3081 0.6352; 0.5338 0.3702 0.6328; 0.9959 0.7430 0.6243; 0.5908 0.8563 0.6218; 0.3477 0.9614 0.5114; 0.9136 0.0294 0.5041; 0.3746 0.4359 0.4959; 0.9405 0.5039 0.4886; 0.6974 0.6090 0.3782; 0.2923 0.7223 0.3757; 0.7543 0.0951 0.3672; 0.2904 0.1573 0.3648"}}, "run_times": ["a crystal's r²SCAN+rVV10 relaxation in VASP, with steps from PET-MAD, 3 runs (12 to 24 atoms): 415 to 482 s each on 16 vCPUs (AMD EPYC).", "a search of the faces with the learned potential PET-MAD, 2 runs (36 atoms): 272 to 279 s each on 16 vCPUs (AMD EPYC, Intel Xeon).", "a film's r²SCAN+rVV10 relaxation in VASP, with steps from PET-MAD (36 atoms): 410 s on 16 vCPUs (Intel Xeon).", "relaxations with the learned potential PET-MAD (36 atoms): 28 s on 8 vCPUs (Intel Xeon).", "a film's single points in VASP, in r²SCAN+rVV10, r²SCAN, PBEsol and the LDA, with Bader's charges by critic2 (36 atoms): 674 s on 16 vCPUs (AMD EPYC).", "a film's one-shot HSE06 single point in VASP, after one in r²SCAN+rVV10 (36 atoms): 667 s on 16 vCPUs (AMD EPYC).", "a film's HSE06 single point in VASP, after one in r²SCAN+rVV10 (36 atoms): 2,083 s on 32 vCPUs (AMD EPYC).", "a crystal's single points in VASP, in r²SCAN+rVV10, r²SCAN, PBEsol and the LDA, with Bader's charges by critic2 (12 atoms): 330 s on 8 vCPUs (AMD EPYC).", "a crystal's one-shot HSE06 single point in VASP, after one in r²SCAN+rVV10, 2 runs (12 atoms): 135 to 345 s each on 8 vCPUs (AMD EPYC).", "a crystal's HSE06 single point in VASP, after one in r²SCAN+rVV10, 2 runs (12 atoms): 583 to 718 s each on 32 vCPUs (AMD EPYC, Intel Xeon).", "a crystal's single points in VASP, in r²SCAN+rVV10, r²SCAN, PBEsol and the LDA, with Bader's charges by critic2 (12 atoms): 176 s on 16 vCPUs (AMD EPYC).", "a crystal's r²SCAN+rVV10 relaxation in VASP, with steps from PET-MAD, 6 runs (12 atoms): 264 to 519 s each on 8 vCPUs (AMD EPYC)."]}